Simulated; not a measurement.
{"formula": "MnN2S2", "space_group": "P-1", "property": "orbital make-up of the electronic states", "method": {"name": "r²SCAN+rVV10, with Löwdin's projections of the states", "program": "our DFT code", "known_error": "In our tests on 61 crystals, our DFT code and VASP agreed within 0.05 eV on a centre and 1 point on a share nine times in ten, but another choice of orbitals often changes a share by 10 to 60% of itself, and typically moves a centre by 0.1 eV, or by 0.3 for an early metal's d and 0.7 for a metal's p."}, "notes": ["Our DFT code projects the states on free atoms' orbitals, made orthogonal by Löwdin's method, and our own script averages over energy, so counts and shares are approximate.", "A shell's centre is the mean energy of the middle 80% of its filled states, over all its element's atoms, and its marks are the means around their 10% and 90% points. Its count includes its share of the bonds, so a formally empty shell has one too.", "What a shell has below the lowest energy that is counted, as in the 2s bands of N, O and F, is left out, so its count can be short.", "Energies are from the valence-band top, and states are counted down to −12 eV. A shell may have gaps between its marks, so its centre is a mean and needn't be a level. Weight in a distant band can pull a mark far out, and the centre too.", "The shares of the highest filled and the lowest empty state are means over any states that are degenerate with them. Those within 0.3 eV can differ, since a flatter band nearby can outweigh that state.", "The rest of the states lies in shells that aren't named, such as most elements' outer s, or in no orbital, as between the atoms. Most metals' empty p shells aren't projected on, so their neighbours' counts and shares take in part of that weight.", "The remaining notes are on the crystal's structure and ground state.", "The crystal's structure is within 0.1 Å of space group C2/m.", "Without a U, the gap in r²SCAN+rVV10 of a compound with moments on an open d shell can be several times too narrow.", "r²SCAN+rVV10 can choose the wrong magnetic order, or give one to a crystal that really has none."], "caution": "The crystal's structure or ground state is in some doubt; see the notes after the results.", "values": {"filled_shells": {"Mn 3d": {"electrons_per_atom": 5.2, "centre_eV": -3.63, "lower_mark_eV": -5.2, "upper_mark_eV": -2.0}, "N 2p": {"electrons_per_atom": 3.0, "centre_eV": -6.4, "lower_mark_eV": -8.3, "upper_mark_eV": -5.1}, "S 3p": {"electrons_per_atom": 4.5, "centre_eV": -3.16, "lower_mark_eV": -5.3, "upper_mark_eV": -1.1}}, "shares_within_0.3_eV_of_the_valence_band_top_percent": {"S 3p": 92, "Mn 3d": 6, "the rest": 2}, "shares_within_0.3_eV_of_the_conduction_band_bottom_percent": {"Mn 3d": 63, "S 3p": 31, "the rest": 5}, "shares_of_the_highest_filled_state_percent": {"S 3p": 98, "the rest": 2}, "shares_of_the_lowest_empty_state_percent": {"Mn 3d": 85, "S 3p": 6, "N 2p": 1, "the rest": 9}}, "structure": {"cell": {"a": 3.358, "b": 5.767, "c": 9.61, "alpha": 88.12, "beta": 85.89, "gamma": 89.88}, "sites": [["Mn", "2i", 0.25, 0.246, 0.0006], ["N", "2i", 0.1961, 0.2359, 0.4501], ["N", "2i", 0.3038, 0.2654, 0.5528], ["S", "2i", 0.2226, 0.5771, 0.135], ["S", "2i", 0.2782, 0.9231, 0.8601]], "relaxed_in": "r²SCAN+rVV10", "starting_structure": "a calculated one from the Alexandria database"}, "ground_state": {"method": "r²SCAN+rVV10", "program": "our DFT code", "energy_above_hull_meV_per_atom": 17, "magnetic_order": "antiferromagnetic"}, "notes_on_the_results": {"notes": ["The remaining notes are on the crystal's structure and ground state.", "The crystal's relaxation began in space group C2/m with 5 atoms in the primitive cell, and didn't keep that symmetry.", "A non-collinear magnetic order, of which none was calculated, is likely to be lower."]}, "run_times": {"this_property": ["Our DFT code, r²SCAN+rVV10 single point with density of states (20 atoms, 81 k-points, 612-point k-mesh for the density of states, spin-polarised): 97 s on 16 vCPUs (AMD EPYC)."]}}